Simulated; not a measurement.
{"formula": "C30H22F10N2O4", "space_group": "P-1", "property": "Bader charges", "method": {"name": "r²SCAN+rVV10, with Bader's analysis of the density", "program": "our DFT code", "known_error": "In our tests on over 100 crystals, our DFT code's and VASP's mean charges of an element differed by 0.01 e in the median, and by about 0.3 e at most, in perchlorates, where our DFT code's match a calculation with all the electrons."}, "notes": ["Sites are numbered by element in the order of the structure's list, and are given only where an element's atoms differ by 0.05 e or more.", "A Bader charge is not an oxidation state: in a salt it's usually smaller, and in an alloy it also counts how the atoms share the space.", "Our own script averages the atoms' charges, and gives any maximum of the density on a bond between two like atoms of a non-metal or metalloid to those atoms.", "The remaining notes are on the crystal's structure and ground state.", "In a crystal of molecules, the gap in r²SCAN+rVV10 was typically 35 to 45% narrower than by G₀W₀ in our tests."], "structure": {"cell": {"a": 6.904, "b": 7.102, "c": 13.941, "alpha": 92.09, "beta": 105.03, "gamma": 90.39}, "sites": [["C", "2i", 0.0243, 0.0131, 0.0566], ["C", "2i", 0.1574, 0.1549, 0.2694], ["C", "2i", 0.1723, 0.2559, 0.1877], ["C", "2i", 0.2116, 0.4882, 0.7586], ["C", "2i", 0.1996, 0.1327, 0.4525], ["C", "2i", 0.2167, 0.24, 0.3643], ["C", "2i", 0.2372, 0.6123, 0.6884], ["C", "2i", 0.247, 0.4411, 0.2], ["C", "2i", 0.2575, 0.5405, 0.8594], ["C", "2i", 0.2908, 0.4244, 0.3759], ["C", "2i", 0.3076, 0.5262, 0.2945], ["C", "2i", 0.3115, 0.7929, 0.7176], ["C", "2i", 0.3327, 0.7226, 0.8873], ["C", "2i", 0.3595, 0.8476, 0.8175], ["C", "2i", 0.3917, 0.723, 0.3098], ["H", "2i", 0.0963, 0.0133, 0.259], ["H", "2i", 0.0972, 0.0118, 0.4304], ["H", "2i", 0.1306, 0.2666, 0.0364], ["H", "2i", 0.1566, 0.3086, 0.8987], ["H", "2i", 0.1467, 0.2223, 0.5054], ["H", "2i", 0.2571, 0.5182, 0.1355], ["H", "2i", 0.3298, 0.8037, 0.3628], ["H", "2i", 0.3336, 0.4921, 0.4496], ["H", "2i", 0.3606, 0.7967, 0.2406], ["H", "2i", 0.3457, 0.0797, 0.4922], ["H", "2i", 0.4458, 0.2766, 0.6593], ["O", "2i", 0.0156, 0.11, 0.891], ["O", "2i", 0.2265, 0.4266, 0.9287], ["N", "2i", 0.1116, 0.1805, 0.0897], ["F", "2i", 0.1364, 0.3148, 0.7292], ["F", "2i", 0.1885, 0.5586, 0.5923], ["F", "2i", 0.3337, 0.9133, 0.6498], ["F", "2i", 0.3724, 0.7806, 0.9829], ["F", "2i", 0.4303, 1.0212, 0.8467]], "relaxed_in": "r²SCAN+rVV10", "starting_structure": "a measured one from the Crystallography Open Database"}, "values": {"mean_charges_e": {"C": 0.37, "H": 0.14, "O": -1.22, "N": -1.34, "F": -0.67}, "charges_of_unlike_sites_e": {"C1": 1.55, "C2": -0.01, "C3": 0.33, "C4": 0.6, "C5": -0.01, "C6": 0.0, "C7": 0.64, "C8": -0.03, "C9": 0.7, "C10": -0.05, "C11": 0.0, "C12": 0.65, "C13": 0.61, "C14": 0.64, "C15": -0.01, "H1": 0.1, "H2": 0.02, "H3": 0.47, "H4": 0.66, "H5": 0.04, "H6": 0.06, "H7": 0.02, "H8": 0.05, "H9": 0.04, "H10": 0.03, "H11": 0.03}, "mean_basin_volumes_Å3": {"C": 8.7, "H": 5.9, "O": 17.1, "N": 13.5, "F": 15.8}}, "ground_state": {"method": "r²SCAN+rVV10", "program": "our DFT code", "energy_above_hull_meV_per_atom": 320, "magnetic_order": "none"}, "notes_on_the_results": {"notes": ["The basins leave out 2% of the cell, where the density is under 0.001 electrons per bohr³.", "The remaining notes are on the crystal's structure and ground state.", "Its volume ends 7% smaller than in the measured structure from which it began. The calculation leaves out thermal and zero-point expansion."]}, "run_times": {"this_property": ["Our DFT code, r²SCAN+rVV10 single point with Bader charges (68 atoms, 72 k-points): 57 s on 16 vCPUs (Intel Xeon)."]}}